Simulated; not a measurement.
{"formula": "BaTb2O4", "space_group": "Pnma", "property": "infrared spectrum", "method": {"name": "r²SCAN, from the harmonic vibrations at Γ and the Born charges", "program": "our DFT code", "known_error": "In our tests of r²SCAN on 200 measured infrared and Raman lines of 41 crystals, half of the frequencies were within 1.6% and nine in ten within 7%, soft ones worst, but no intensity was compared with a measurement; none of those tests used our PAW files with 4f in the core."}, "notes": ["By symmetry, the optical modes are 14Ag + 7B1g + 14B2g + 7B3g, seen in Raman spectra alone; 13B1u + 6B2u + 13B3u, seen in infrared spectra alone; and 7Au, seen in neither.", "Only a few kinds of bond are examined in naming a mode's motion, so it may also stretch others.", "The lines are at their harmonic, transverse frequencies. Stability away from Γ wasn't calculated. Intensities are areas, averaged over directions and for a mole of the formula as it's written. A relative one has the largest as 100, and is null where symmetry forbids the line. Brackets give the direction of the field that is absorbed. Only the main shares of the kinetic energy are given.", "The remaining notes are on the crystal's structure and ground state.", "Tb is calculated as trivalent, with its 4f electrons held in the core, so their moment and levels are left out. Its PAW file is pslibrary's, regenerated with an added f projector that was set by agreement with VASP.", "Tb's filled 4f level can really lie above the anions' bands, and narrow the gap greatly.", "The gap in r²SCAN is usually too narrow, unless a real 4f level lies inside it."], "caution": "The crystal's structure or ground state is in some doubt; see the notes after the results.", "values": {"infrared_active_lines": 32, "strongest_line_cm-1": 243, "its_intensity_km_per_mol": 1969, "total_intensity_km_per_mol": 5704, "highest_polar_longitudinal_frequency_cm-1": 579, "lines": [{"frequency_cm-1": 50, "symmetry": "Au", "relative_intensity": null, "raman_active": false, "kinetic_energy": "Tb 56%, Ba 39%"}, {"frequency_cm-1": 61, "symmetry": "B1g", "relative_intensity": null, "raman_active": true, "kinetic_energy": "Ba 89%"}, {"frequency_cm-1": 66, "symmetry": "B2u (∥ b)", "relative_intensity": 0, "raman_active": false, "kinetic_energy": "Tb 51%, Ba 47%"}, {"frequency_cm-1": 67, "symmetry": "Au", "relative_intensity": null, "raman_active": false, "kinetic_energy": "Tb 77%, Ba 16%"}, {"frequency_cm-1": 67, "symmetry": "B3g", "relative_intensity": null, "raman_active": true, "kinetic_energy": "Ba 99%"}, {"frequency_cm-1": 67, "symmetry": "Ag", "relative_intensity": null, "raman_active": true, "kinetic_energy": "Tb 68%, Ba 24%"}, {"frequency_cm-1": 68, "symmetry": "B1u (∥ c)", "relative_intensity": 0, "raman_active": false, "kinetic_energy": "Tb 52%, Ba 42%"}, {"frequency_cm-1": 73, "symmetry": "B3u (∥ a)", "relative_intensity": 0, "raman_active": false, "kinetic_energy": "Tb 66%, Ba 23%"}, {"frequency_cm-1": 75, "symmetry": "Au", "relative_intensity": null, "raman_active": false, "kinetic_energy": "Tb 53%, Ba 44%"}, {"frequency_cm-1": 75, "symmetry": "B3u (∥ a)", "relative_intensity": 0, "raman_active": false, "kinetic_energy": "Tb 65%, Ba 23%"}, {"frequency_cm-1": 78, "symmetry": "B1g", "relative_intensity": null, "raman_active": true, "kinetic_energy": "Tb 95%"}, {"frequency_cm-1": 83, "symmetry": "B3g", "relative_intensity": null, "raman_active": true, "kinetic_energy": "Tb 96%"}, {"frequency_cm-1": 86, "symmetry": "B2u (∥ b)", "relative_intensity": 0, "raman_active": false, "kinetic_energy": "Tb 72%, Ba 25%"}, {"frequency_cm-1": 90, "symmetry": "Ag", "relative_intensity": null, "raman_active": true, "kinetic_energy": "Ba 80%, Tb 19%"}, {"frequency_cm-1": 90, "symmetry": "B2g", "relative_intensity": null, "raman_active": true, "kinetic_energy": "Tb 58%, Ba 40%"}, {"frequency_cm-1": 94, "symmetry": "B3g", "relative_intensity": null, "raman_active": true, "kinetic_energy": "Tb 97%"}, {"frequency_cm-1": 97, "symmetry": "B1u (∥ c)", "relative_intensity": 0, "raman_active": false, "kinetic_energy": "Tb 83%"}, {"frequency_cm-1": 100, "symmetry": "B2g", "relative_intensity": null, "raman_active": true, "kinetic_energy": "Ba 50%, Tb 48%"}, {"frequency_cm-1": 101, "symmetry": "B1g", "relative_intensity": null, "raman_active": true, "kinetic_energy": "Tb 87%"}, {"frequency_cm-1": 111, "symmetry": "Ag", "relative_intensity": null, "raman_active": true, "kinetic_energy": "Ba 55%, Tb 42%"}, {"frequency_cm-1": 119, "symmetry": "B3u (∥ a)", "relative_intensity": 0, "raman_active": false, "kinetic_energy": "Tb 53%, Ba 35%"}, {"frequency_cm-1": 123, "symmetry": "B1u (∥ c)", "relative_intensity": 3, "raman_active": false, "kinetic_energy": "Tb 62%, Ba 25%"}, {"frequency_cm-1": 127, "symmetry": "B2g", "relative_intensity": null, "raman_active": true, "kinetic_energy": "Tb 45%, Ba 38%, O 17%"}, {"frequency_cm-1": 139, "symmetry": "B1u (∥ c)", "relative_intensity": 2, "raman_active": false, "kinetic_energy": "Ba 48%, Tb 44%"}, {"frequency_cm-1": 143, "symmetry": "B3u (∥ a)", "relative_intensity": 7, "raman_active": false, "kinetic_energy": "Ba 62%, Tb 25%"}, {"frequency_cm-1": 153, "symmetry": "Ag", "relative_intensity": null, "raman_active": true, "kinetic_energy": "Tb 89%"}, {"frequency_cm-1": 158, "symmetry": "B2g", "relative_intensity": null, "raman_active": true, "kinetic_energy": "Ba 55%, Tb 40%"}, {"frequency_cm-1": 166, "symmetry": "B2g", "relative_intensity": null, "raman_active": true, "kinetic_energy": "Tb 80%, O 16%"}, {"frequency_cm-1": 167, "symmetry": "Ag", "relative_intensity": null, "raman_active": true, "kinetic_energy": "Tb 63%, O 23%"}, {"frequency_cm-1": 169, "symmetry": "B3u (∥ a)", "relative_intensity": 0, "raman_active": false, "kinetic_energy": "Tb 65%, Ba 23%"}, {"frequency_cm-1": 172, "symmetry": "B1u (∥ c)", "relative_intensity": 0, "raman_active": false, "kinetic_energy": "Ba 47%, Tb 42%"}, {"frequency_cm-1": 182, "symmetry": "Ag", "relative_intensity": null, "raman_active": true, "kinetic_energy": "Tb 55%, O 33%"}, {"frequency_cm-1": 185, "symmetry": "B2g", "relative_intensity": null, "raman_active": true, "kinetic_energy": "Tb 83%"}, {"frequency_cm-1": 203, "symmetry": "B2g", "relative_intensity": null, "raman_active": true, "kinetic_energy": "O 73%, Tb 24%"}, {"frequency_cm-1": 204, "symmetry": "B1u (∥ c)", "relative_intensity": 0, "raman_active": false, "kinetic_energy": "O 94%"}, {"frequency_cm-1": 224, "symmetry": "B3u (∥ a)", "relative_intensity": 10, "raman_active": false, "kinetic_energy": "O 76%, Tb 19%"}, {"frequency_cm-1": 230, "symmetry": "Ag", "relative_intensity": null, "raman_active": true, "kinetic_energy": "O 64%, Tb 29%"}, {"frequency_cm-1": 240, "symmetry": "B3u (∥ a)", "relative_intensity": 3, "raman_active": false, "kinetic_energy": "O 83%, Tb 16%"}, {"frequency_cm-1": 243, "symmetry": "B2u (∥ b)", "relative_intensity": 100, "raman_active": false, "kinetic_energy": "O 88%", "motion": "stretches Tb–O"}, {"frequency_cm-1": 256, "symmetry": "B1u (∥ c)", "relative_intensity": 69, "raman_active": false, "kinetic_energy": "O 81%, Tb 19%"}, {"frequency_cm-1": 257, "symmetry": "Au", "relative_intensity": null, "raman_active": false, "kinetic_energy": "O 93%", "motion": "stretches Tb–O"}, {"frequency_cm-1": 264, "symmetry": "Au", "relative_intensity": null, "raman_active": false, "kinetic_energy": "O 93%", "motion": "stretches Tb–O"}, {"frequency_cm-1": 267, "symmetry": "Ag", "relative_intensity": null, "raman_active": true, "kinetic_energy": "O 69%, Tb 27%"}, {"frequency_cm-1": 272, "symmetry": "B3u (∥ a)", "relative_intensity": 60, "raman_active": false, "kinetic_energy": "O 89%", "motion": "stretches Tb–O"}, {"frequency_cm-1": 273, "symmetry": "B1u (∥ c)", "relative_intensity": 0, "raman_active": false, "kinetic_energy": "O 86%", "motion": "stretches Tb–O"}, {"frequency_cm-1": 278, "symmetry": "B2u (∥ b)", "relative_intensity": 0, "raman_active": false, "kinetic_energy": "O 97%", "motion": "stretches Tb–O"}, {"frequency_cm-1": 281, "symmetry": "B1g", "relative_intensity": null, "raman_active": true, "kinetic_energy": "O 96%", "motion": "stretches Tb–O"}, {"frequency_cm-1": 289, "symmetry": "B3g", "relative_intensity": null, "raman_active": true, "kinetic_energy": "O 97%", "motion": "stretches Tb–O"}, {"frequency_cm-1": 304, "symmetry": "B2g", "relative_intensity": null, "raman_active": true, "kinetic_energy": "O 95%", "motion": "stretches Tb–O"}, {"frequency_cm-1": 311, "symmetry": "B3g", "relative_intensity": null, "raman_active": true, "kinetic_energy": "O 98%", "motion": "stretches Tb–O"}, {"frequency_cm-1": 315, "symmetry": "B1g", "relative_intensity": null, "raman_active": true, "kinetic_energy": "O 99%", "motion": "stretches Tb–O"}, {"frequency_cm-1": 316, "symmetry": "Ag", "relative_intensity": null, "raman_active": true, "kinetic_energy": "O 99%", "motion": "stretches Tb–O"}, {"frequency_cm-1": 323, "symmetry": "B3u (∥ a)", "relative_intensity": 0, "raman_active": false, "kinetic_energy": "O 94%", "motion": "stretches Tb–O"}, {"frequency_cm-1": 327, "symmetry": "B2g", "relative_intensity": null, "raman_active": true, "kinetic_energy": "O 96%", "motion": "stretches Tb–O"}, {"frequency_cm-1": 336, "symmetry": "Au", "relative_intensity": null, "raman_active": false, "kinetic_energy": "O 100%", "motion": "stretches Tb–O"}, {"frequency_cm-1": 339, "symmetry": "B2u (∥ b)", "relative_intensity": 0, "raman_active": false, "kinetic_energy": "O 100%", "motion": "stretches Tb–O"}, {"frequency_cm-1": 351, "symmetry": "Ag", "relative_intensity": null, "raman_active": true, "kinetic_energy": "O 97%", "motion": "stretches Tb–O"}, {"frequency_cm-1": 354, "symmetry": "B1u (∥ c)", "relative_intensity": 0, "raman_active": false, "kinetic_energy": "O 94%", "motion": "stretches Tb–O"}, {"frequency_cm-1": 366, "symmetry": "B3g", "relative_intensity": null, "raman_active": true, "kinetic_energy": "O 100%", "motion": "stretches Tb–O"}, {"frequency_cm-1": 368, "symmetry": "B1g", "relative_intensity": null, "raman_active": true, "kinetic_energy": "O 100%", "motion": "stretches Tb–O"}, {"frequency_cm-1": 372, "symmetry": "B2g", "relative_intensity": null, "raman_active": true, "kinetic_energy": "O 95%", "motion": "stretches Tb–O"}, {"frequency_cm-1": 374, "symmetry": "B1u (∥ c)", "relative_intensity": 18, "raman_active": false, "kinetic_energy": "O 98%", "motion": "stretches Tb–O"}, {"frequency_cm-1": 383, "symmetry": "B2u (∥ b)", "relative_intensity": 3, "raman_active": false, "kinetic_energy": "O 99%", "motion": "stretches Tb–O"}, {"frequency_cm-1": 384, "symmetry": "Au", "relative_intensity": null, "raman_active": false, "kinetic_energy": "O 99%", "motion": "stretches Tb–O"}, {"frequency_cm-1": 385, "symmetry": "B3g", "relative_intensity": null, "raman_active": true, "kinetic_energy": "O 98%", "motion": "stretches Tb–O"}, {"frequency_cm-1": 386, "symmetry": "B1g", "relative_intensity": null, "raman_active": true, "kinetic_energy": "O 98%", "motion": "stretches Tb–O"}, {"frequency_cm-1": 402, "symmetry": "Ag", "relative_intensity": null, "raman_active": true, "kinetic_energy": "O 99%", "motion": "stretches Tb–O"}, {"frequency_cm-1": 415, "symmetry": "B3u (∥ a)", "relative_intensity": 9, "raman_active": false, "kinetic_energy": "O 98%", "motion": "stretches Tb–O"}, {"frequency_cm-1": 418, "symmetry": "B2g", "relative_intensity": null, "raman_active": true, "kinetic_energy": "O 99%", "motion": "stretches Tb–O"}, {"frequency_cm-1": 422, "symmetry": "Ag", "relative_intensity": null, "raman_active": true, "kinetic_energy": "O 99%", "motion": "stretches Tb–O"}, {"frequency_cm-1": 452, "symmetry": "B3u (∥ a)", "relative_intensity": 1, "raman_active": false, "kinetic_energy": "O 95%", "motion": "stretches Tb–O"}, {"frequency_cm-1": 460, "symmetry": "B1u (∥ c)", "relative_intensity": 0, "raman_active": false, "kinetic_energy": "O 93%"}, {"frequency_cm-1": 469, "symmetry": "B2g", "relative_intensity": null, "raman_active": true, "kinetic_energy": "O 96%", "motion": "stretches Tb–O"}, {"frequency_cm-1": 473, "symmetry": "Ag", "relative_intensity": null, "raman_active": true, "kinetic_energy": "O 100%", "motion": "stretches Tb–O"}, {"frequency_cm-1": 532, "symmetry": "B3u (∥ a)", "relative_intensity": 0, "raman_active": false, "kinetic_energy": "O 93%", "motion": "stretches Tb–O"}, {"frequency_cm-1": 534, "symmetry": "B1u (∥ c)", "relative_intensity": 0, "raman_active": false, "kinetic_energy": "O 98%", "motion": "stretches Tb–O"}, {"frequency_cm-1": 539, "symmetry": "B2g", "relative_intensity": null, "raman_active": true, "kinetic_energy": "O 97%", "motion": "stretches Tb–O"}, {"frequency_cm-1": 566, "symmetry": "B3u (∥ a)", "relative_intensity": 0, "raman_active": false, "kinetic_energy": "O 99%", "motion": "stretches Tb–O"}, {"frequency_cm-1": 570, "symmetry": "B1u (∥ c)", "relative_intensity": 0, "raman_active": false, "kinetic_energy": "O 97%", "motion": "stretches Tb–O"}, {"frequency_cm-1": 572, "symmetry": "B2g", "relative_intensity": null, "raman_active": true, "kinetic_energy": "O 97%", "motion": "stretches Tb–O"}, {"frequency_cm-1": 576, "symmetry": "Ag", "relative_intensity": null, "raman_active": true, "kinetic_energy": "O 98%", "motion": "stretches Tb–O"}]}, "structure": {"cell": {"a": 10.44, "b": 3.476, "c": 12.169}, "sites": [["Ba", "4c", 0.2473, 0.25, 0.1487], ["Tb", "4c", 0.0749, 0.25, 0.3889], ["Tb", "4c", 0.0775, 0.25, 0.8904], ["O", "4c", 0.0706, 0.25, 0.5747], ["O", "4c", 0.29, 0.25, 0.8391], ["O", "4c", 0.3831, 0.25, 0.5183], ["O", "4c", 0.482, 0.25, 0.2827]], "relaxed_in": "r²SCAN", "starting_structure": "a calculated one from the Materials Project"}, "ground_state": {"method": "r²SCAN", "program": "our DFT code", "energy_above_hull_meV_per_atom": 0, "magnetic_order_without_4f_moments": "none"}, "notes_on_the_results": {"notes": ["The Born charges, as means over directions and each element's atoms, are 2.68 for Ba, 3.85 for Tb and −2.60 for O. A line's dipole needn't follow from the mean Born charges, since their principal values run from −3.18 to −2.02 for O.", "The remaining notes are on the crystal's structure and ground state.", "Learned potentials relaxed some other structures of this formula and put them higher, and DFT didn't calculate them, so one may still be lower."]}, "run_times": {"this_property": ["Our DFT code, r²SCAN DFPT Γ-point phonons, permittivity and Born charges with their ground state (28 atoms, 24 k-points, 24-point k-mesh for the field's response in a reduced basis): 11 min on 16 vCPUs (AMD EPYC)."]}}